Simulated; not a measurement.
{"formula": "Tm5Zr3Ni16As12", "space_group": "P-62m", "property": "Bader charges", "method": {"name": "r²SCAN, with Bader's analysis of the density", "program": "our DFT code", "known_error": "In our tests on ten compounds of lanthanides with 4f in the core, our DFT code's charge on the lanthanide was 0.03 to 0.08 e higher than VASP's, and no other element's differed by more."}, "notes": ["Sites are numbered by element in the order of the structure's list, and are given only where an element's atoms differ by 0.05 e or more.", "A Bader charge is not an oxidation state: in a salt it's usually smaller, and in an alloy it also counts how the atoms share the space.", "Our own script averages the atoms' charges, and gives any maximum of the density on a bond between two like atoms of a non-metal or metalloid to those atoms.", "Electrons between the atoms, as in an electride, count as an atom's unless the density has a maximum there.", "The remaining notes are on the crystal's structure and ground state.", "Tm is calculated as trivalent, with its 4f electrons held in the core, so their moment and levels are left out. Its PAW file is pslibrary's, regenerated with an added f projector that was set by agreement with VASP."], "structure": {"cell": {"a": 12.635, "c": 3.877}, "sites": [["Tm", "2c", "1/3", "2/3", 0], ["Tm", "3g", 0.1836, 0, 0.5], ["Zr", "3f", 0.5645, 0, 0], ["Ni", "1a", 0, 0, 0], ["Ni", "3g", 0.7246, 0, 0.5], ["Ni", "6j", 0.1837, 0.8079, 0], ["Ni", "6k", 0.1214, 0.4845, 0.5], ["As", "3f", 0.355, 0, 0], ["As", "3f", 0.8227, 0, 0], ["As", "6k", 0.1738, 0.6944, 0.5]], "relaxed_in": "r²SCAN", "starting_structure": "a calculated one from the Materials Project"}, "values": {"mean_charges_e": {"Tm": 1.69, "Zr": 1.63, "Ni": -0.17, "As": -0.88}, "charges_of_unlike_sites_e": {"Ni1": -0.57, "Ni2": -0.19, "Ni3": -0.13, "Ni4": -0.14, "As1": -0.88, "As2": -0.78, "As3": -0.93}, "mean_basin_volumes_Å3": {"Tm": 14.8, "Zr": 13.0, "Ni": 12.7, "As": 18.3}}, "ground_state": {"method": "r²SCAN", "program": "our DFT code", "energy_above_hull_meV_per_atom": 0, "magnetic_order_without_4f_moments": "none"}, "run_times": {"this_property": ["Our DFT code, r²SCAN single point with Bader charges (36 atoms, 208 k-points): 4.0 min on 16 vCPUs (Intel Xeon)."]}}